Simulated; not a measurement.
{"formula": "Sr4RhTaO8", "space_group": "Cmmm", "property": "point defect", "of": {"defect": "Rh on Ta's site"}, "method": {"name": "HSE06 supercell at one k-point, with the atoms held where r²SCAN left them after a search in PBEsol, and corrected for its size", "program": "VASP 6.6.1, with our DFT code for the band gap and the permittivities, and pydefect 0.10.1 for the correction"}, "notes": ["Charges from 0 to −4 were calculated, in a supercell of 84 atoms whose images lie 11.1 Å apart. There, at one mean-value k-point, away from Γ, VASP relaxed 22 defect structures with PBEsol, and then, with r²SCAN, the best at each charge that the defect held. A relaxation stops, often at its first step in the second functional, once it is predicted to gain under 4 meV more in the first or 8 meV in the second, and that gain is counted. One that runs out of steps may have up to 50 meV left. The size correction (after Kumagai and Oba) uses a static permittivity of 13 to 21 by axis.", "VASP then ran HSE06 on six of the defect's structures and on the perfect cell, with the atoms held. Those are the states that were stable in r²SCAN or might become so, with any other spin that lay lowest in PBEsol but that neither of the two could hold, and the hybrid hasn't tested any other charge. The valence-band top is the perfect cell's highest level, moved by r²SCAN's step from its k-point to the true top, and the gap of 3.5 eV is HSE06's by our DFT code. These values leave out spin–orbit coupling, which hardly changes the ground state's gap.", "Each charge's spin was chosen at a k-point that splits degenerate levels, and in PBEsol unless another came close there, so a higher one may be the true one. Only the nearest neighbours are listed, so longer bonds may be left out.", "The remaining notes are on the crystal's structure and ground state.", "In our tests on compounds of Rh, Ir, Pd, Pt or Au with oxygen or a halogen, the gap in r²SCAN was typically 30 to 50% narrower than HSE06's, which may itself be too wide."], "caution": "Some of these results are doubtful; see the notes after them.", "values": {"host_band_gap_eV": 3.5, "stable_charges": [0, -1, -2, -3], "further_charges_may_be_stable": true, "transition_levels": [{"charges": "0/-1", "above_valence_band_eV": 0.48, "below_conduction_band_eV": 3.02}, {"charges": "-1/-2", "above_valence_band_eV": 1.15, "below_conduction_band_eV": 2.34}, {"charges": "-2/-3", "above_valence_band_eV": 3.33, "below_conduction_band_eV": 0.17}]}, "structure": {"cell": {"a": 5.574, "b": 12.697, "c": 5.568}, "sites": [["Sr", "4i", 0, 0.3524, 0], ["Sr", "4j", 0, 0.1453, 0.5], ["Rh", "2a", 0, 0, 0], ["Ta", "2c", 0.5, 0, 0.5], ["O", "4i", 0, 0.1642, 0], ["O", "4j", 0, 0.34, 0.5], ["O", "8o", 0.2529, 0, 0.2539]], "relaxed_in": "r²SCAN", "starting_structure": "a guess, made by putting other elements into another crystal's structure, and relaxing or resizing it with learned potentials"}, "ground_state": {"method": "r²SCAN", "program": "our DFT code", "energy_above_hull_meV_per_atom": 0, "magnetic_order": "none"}, "notes_on_the_results": {"notes": ["As the Fermi level rises through the gap, the defect's charge goes from 0 to −1, then −2, then −3. (0/−1) lies 0.48 eV above the valence-band top and 3.02 eV below the conduction-band bottom. (−1/−2) lies 1.15 eV above the valence-band top and 2.34 eV below the conduction-band bottom. (−2/−3) lies 3.33 eV above the valence-band top and 0.17 eV below the conduction-band bottom. No positive state was found to be stable in the gap.", "Counting from the valence-band top, the study from r²SCAN's energies, in the same gap, has (0/−1) at 1.20 eV; (−1/−2) at 1.58 eV; (−2/−3) at 3.09 eV.", "At a charge of −2, it has 6 O at 2.01 to 2.11 Å, where Ta had 6 O at 1.94 to 2.03 Å. At a charge of −3, with one unpaired electron and 44% of the atoms' spin on one Rh, it has 6 O at 2.04 to 2.11 Å, where Ta had 6 O at 1.94 to 2.03 Å. At a charge of −1, with one unpaired electron and 60% of the atoms' spin on one Rh, it has 6 O at 1.96 to 2.06 Å, where Ta had 6 O at 1.94 to 2.03 Å. At a charge of 0, with two unpaired electrons and 31% of the atoms' spin on one Rh, it has 6 O at 1.98 to 2.07 Å, where Ta had 6 O at 1.94 to 2.03 Å.", "Where Rh has a partly filled d or f shell, its levels are less sure, since its structures and spins come from semilocal functionals, and a hybrid too can misplace such a shell. No run was made at a positive charge, since the search stops where PBEsol shows no level of the defect's own for more holes, so such a state isn't ruled out. That near the conduction-band bottom, and at so high a charge, (−2/−3) may not lie in the gap at all, given the error of the correction for the cell's size.", "In the study in r²SCAN, the last electron at a charge of −3 is bound hardly more deeply, if at all, than one that traps itself in the perfect crystal, which gains 0.29 eV with its self-interaction avoided. So it may belong or pass to the host, and that charge may not be stable. In such a compound of Rh and Ta, HSE06's gap may be too wide as well as too narrow, and the levels' depths err with it."], "on_the_method": {"known_error": "This sort of defect wasn't checked systematically, but donors' levels deeper than 0.1 eV were 0.3 eV from measured ones on average, and anion vacancies' 0.5 eV."}}, "run_times": {"this_property": ["Our DFT code, r²SCAN single point (14 atoms, 48 k-points): 13 s on 4 vCPUs (Intel Xeon).", "Our DFT code, HSE06 single point with band energies (14 atoms, 48 k-points, bands at 3 k-points): 2.2 min on 16 vCPUs (Intel Xeon).", "Our DFT code, r²SCAN single point with band energies (14 atoms, 162 k-points, bands at 4 k-points): 22 s on 4 vCPUs (Intel Xeon).", "Our DFT code, r²SCAN DFPT Γ-point phonons, permittivity and Born charges with their ground state (14 atoms, 96 k-points, further k-points of its own for the field's response): 52 s on 16 vCPUs (AMD EPYC).", "pydefect, finite-size charge corrections, 39 runs: 2 to 7 s each on 4 vCPUs (Intel Xeon), summing to 2.4 min.", "Its runs, timed or not, include those on the perfect crystal, and the semilocal search for the defect's structures."]}}